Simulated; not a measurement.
{"formula": "Bi2Si2O7", "space_group": "C2/m", "property": "shifts of the vibrations at Γ with pressure", "method": {"name": "harmonic modes at Γ, from force constants by perturbation theory in r²SCAN, in cells with 2% less and more volume, with the shape and atoms relaxed", "program": "The DFT code, with our own scripts for the modes and their slopes", "known_error": "In our tests on 14 insulators without moments, half of 62 measured slopes, all under 10 cm⁻¹ per GPa, were met within 0.4, and nine in ten within 1.1."}, "notes": ["A Grüneisen parameter is −d ln ν/d ln V, and a slope is that times the frequency over the bulk modulus, both at zero pressure and 0 K.", "In our tests, two codes' Grüneisen parameters differed by up to 0.15 for lines above 170 cm⁻¹, and mostly by up to 0.4 for those from 90 to 150, and none under 90 was compared. For a line near 90 cm⁻¹ that pressure softens fast, they were −5.9 and −4.4.", "Polar modes are taken at their transverse frequencies.", "The cell's angles change too, so the axes' changes needn't add up to the volume's.", "Wavevectors q are in the reciprocal axes of the conventional cell. After ≡ comes the shortest equivalent one.", "The vibrations are calculated without spin–orbit coupling, which can shift them with such heavy atoms.", "The remaining notes are on the crystal's structure and ground state.", "With spin–orbit coupling a gap in r²SCAN is usually too narrow, so it needn't be nearer the real one than the gap without."], "structure": {"cell": {"a": 7.093, "b": 9.271, "c": 4.714, "beta": 99.98}, "sites": [["Bi", "4g", 0, 0.306, 0], ["Si", "4i", 0.2185, 0, 0.4285], ["O", "2c", 0, 0, 0.5], ["O", "4i", 0.3692, 0, 0.7355], ["O", "8j", 0.2503, 0.1455, 0.251]], "relaxed_in": "r²SCAN", "starting_structure": "a calculated one, made by putting other elements into a structure from the Materials Project or the Crystallography Open Database and relaxing it with the learned potential PET-OMat"}, "values": {"highest_mode_slope_cm-1_per_GPa": 0.9, "highest_mode_gruneisen_parameter": 0.09, "least_gruneisen_parameter_of_modes_from_50_cm-1": -3.2, "modes": [{"frequency_cm-1": 59, "symmetry": "Bg", "allowed_in": "Raman", "gruneisen_parameter": -0.3, "slope_cm-1_per_GPa": -0.2, "kinetic_energy_and_motion": "Bi 95%"}, {"frequency_cm-1": 122, "symmetry": "Au", "allowed_in": "infrared", "gruneisen_parameter": -3.2, "slope_cm-1_per_GPa": -4.0, "kinetic_energy_and_motion": "O 88%; bends Si₂O₇ groups"}, {"frequency_cm-1": 125, "symmetry": "Ag", "allowed_in": "Raman", "gruneisen_parameter": 0.4, "slope_cm-1_per_GPa": 0.5, "kinetic_energy_and_motion": "Bi 91%"}, {"frequency_cm-1": 125, "symmetry": "Bg", "allowed_in": "Raman", "gruneisen_parameter": 1.3, "slope_cm-1_per_GPa": 1.6, "kinetic_energy_and_motion": "Bi 89%"}, {"frequency_cm-1": 131, "symmetry": "Bu", "allowed_in": "infrared", "gruneisen_parameter": 2.2, "slope_cm-1_per_GPa": 3.0, "kinetic_energy_and_motion": "O 60%, Si 20%, Bi 20%; stretches Bi–O"}, {"frequency_cm-1": 152, "symmetry": "Bu", "allowed_in": "infrared", "gruneisen_parameter": -1.1, "slope_cm-1_per_GPa": -1.7, "kinetic_energy_and_motion": "O 85%; bends Si₂O₇ groups"}, {"frequency_cm-1": 161, "symmetry": "Bg", "allowed_in": "Raman", "gruneisen_parameter": 3.5, "slope_cm-1_per_GPa": 5.8, "kinetic_energy_and_motion": "O 77%; turns Si₂O₇ groups"}, {"frequency_cm-1": 172, "symmetry": "Ag", "allowed_in": "Raman", "gruneisen_parameter": 1.7, "slope_cm-1_per_GPa": 3.0, "kinetic_energy_and_motion": "O 83%; turns Si₂O₇ groups"}, {"frequency_cm-1": 176, "symmetry": "Au", "allowed_in": "infrared", "gruneisen_parameter": 3.08, "slope_cm-1_per_GPa": 5.6, "kinetic_energy_and_motion": "O 67%, Bi 19%; stretches Bi–O"}, {"frequency_cm-1": 186, "symmetry": "Bu", "allowed_in": "infrared", "gruneisen_parameter": 0.83, "slope_cm-1_per_GPa": 1.6, "kinetic_energy_and_motion": "O 65%, Bi 26%; shifts Si₂O₇ groups"}, {"frequency_cm-1": 197, "symmetry": "Bg", "allowed_in": "Raman", "gruneisen_parameter": 0.88, "slope_cm-1_per_GPa": 1.8, "kinetic_energy_and_motion": "O 91%; turns Si₂O₇ groups"}, {"frequency_cm-1": 203, "symmetry": "Au", "allowed_in": "infrared", "gruneisen_parameter": 1.05, "slope_cm-1_per_GPa": 2.2, "kinetic_energy_and_motion": "O 98%; bends Si₂O₇ groups"}, {"frequency_cm-1": 329, "symmetry": "Ag", "allowed_in": "Raman", "gruneisen_parameter": 0.11, "slope_cm-1_per_GPa": 0.4, "kinetic_energy_and_motion": "O 91%; bends Si₂O₇ groups"}, {"frequency_cm-1": 353, "symmetry": "Bu", "allowed_in": "infrared", "gruneisen_parameter": 0.27, "slope_cm-1_per_GPa": 1.0, "kinetic_energy_and_motion": "O 95%; bends Si₂O₇ groups"}, {"frequency_cm-1": 369, "symmetry": "Bg", "allowed_in": "Raman", "gruneisen_parameter": 1.12, "slope_cm-1_per_GPa": 4.3, "kinetic_energy_and_motion": "O 91%; bends Si₂O₇ groups"}, {"frequency_cm-1": 377, "symmetry": "Ag", "allowed_in": "Raman", "gruneisen_parameter": 1.2, "slope_cm-1_per_GPa": 4.7, "kinetic_energy_and_motion": "O 91%; bends Si₂O₇ groups"}, {"frequency_cm-1": 432, "symmetry": "Bu", "allowed_in": "infrared", "gruneisen_parameter": 0.13, "slope_cm-1_per_GPa": 0.6, "kinetic_energy_and_motion": "O 61%, Si 38%; bends Si₂O₇ groups"}, {"frequency_cm-1": 449, "symmetry": "Ag", "allowed_in": "Raman", "gruneisen_parameter": 0.11, "slope_cm-1_per_GPa": 0.5, "kinetic_energy_and_motion": "O 55%, Si 44%; bends Si₂O₇ groups"}, {"frequency_cm-1": 465, "symmetry": "Bu", "allowed_in": "infrared", "gruneisen_parameter": 0.22, "slope_cm-1_per_GPa": 1.0, "kinetic_energy_and_motion": "O 64%, Si 34%; bends Si₂O₇ groups"}, {"frequency_cm-1": 487, "symmetry": "Au", "allowed_in": "infrared", "gruneisen_parameter": 0.5, "slope_cm-1_per_GPa": 2.5, "kinetic_energy_and_motion": "O 80%, Si 20%; bends Si₂O₇ groups"}, {"frequency_cm-1": 494, "symmetry": "Bg", "allowed_in": "Raman", "gruneisen_parameter": 0.68, "slope_cm-1_per_GPa": 3.5, "kinetic_energy_and_motion": "O 81%, Si 18%; bends Si₂O₇ groups"}, {"frequency_cm-1": 519, "symmetry": "Au", "allowed_in": "infrared", "gruneisen_parameter": 0.59, "slope_cm-1_per_GPa": 3.2, "kinetic_energy_and_motion": "O 91%; bends Si₂O₇ groups"}, {"frequency_cm-1": 635, "symmetry": "Ag", "allowed_in": "Raman", "gruneisen_parameter": 0.15, "slope_cm-1_per_GPa": 1.0, "kinetic_energy_and_motion": "Si 62%, O 37%; stretches Si–O symmetrically"}, {"frequency_cm-1": 826, "symmetry": "Bu", "allowed_in": "infrared", "gruneisen_parameter": 0.89, "slope_cm-1_per_GPa": 7.7, "kinetic_energy_and_motion": "O 79%, Si 21%; stretches Si–O"}, {"frequency_cm-1": 834, "symmetry": "Bu", "allowed_in": "infrared", "gruneisen_parameter": 0.79, "slope_cm-1_per_GPa": 6.9, "kinetic_energy_and_motion": "O 66%, Si 34%; stretches Si–O"}, {"frequency_cm-1": 857, "symmetry": "Ag", "allowed_in": "Raman", "gruneisen_parameter": 1.0, "slope_cm-1_per_GPa": 8.9, "kinetic_energy_and_motion": "O 61%, Si 39%; stretches Si–O antisymmetrically"}, {"frequency_cm-1": 879, "symmetry": "Bg", "allowed_in": "Raman", "gruneisen_parameter": 0.7, "slope_cm-1_per_GPa": 6.4, "kinetic_energy_and_motion": "O 51%, Si 49%; stretches Si–O antisymmetrically"}, {"frequency_cm-1": 896, "symmetry": "Au", "allowed_in": "infrared", "gruneisen_parameter": 0.74, "slope_cm-1_per_GPa": 6.9, "kinetic_energy_and_motion": "O 57%, Si 43%; stretches Si–O antisymmetrically"}, {"frequency_cm-1": 919, "symmetry": "Ag", "allowed_in": "Raman", "gruneisen_parameter": 0.5, "slope_cm-1_per_GPa": 4.8, "kinetic_energy_and_motion": "O 76%, Si 24%; stretches Si–O symmetrically"}, {"frequency_cm-1": 1049, "symmetry": "Bu", "allowed_in": "infrared", "gruneisen_parameter": 0.09, "slope_cm-1_per_GPa": 0.9, "kinetic_energy_and_motion": "O 87%; stretches Si–O antisymmetrically"}], "bulk_modulus_GPa": 96, "percent_change_of_axes_for_1_percent_of_volume": {"a": 0.07, "b": 0.81, "c": 0.18}}, "ground_state": {"method": "r²SCAN", "program": "dft", "energy_above_hull_meV_per_atom": 53, "magnetic_order": "none"}, "notes_on_the_results": {"notes": ["Its harmonic spectrum, by frozen waves, has a mode of 49i cm⁻¹ at q = (1, 0, 1/2) ≡ (0, 1, 1/2), so the crystal may distort at 0 K, and all of this is for the undistorted structure.", "The remaining notes are on the crystal's structure and ground state.", "Without spin–orbit coupling, a wide gap in r²SCAN of an oxide of Bi is typically within about 10% of the measured edge of absorption."]}, "run_times": {"this_property": ["r²SCAN relaxation in a fixed cell, 7 runs (11 atoms, 256 k-points): from 11 s (3 steps) to 20 s (6 steps) on 16 vCPUs (AMD EPYC), summing to 1.8 min.", "r²SCAN DFPT Γ-point phonons with their ground state, 3 runs (11 atoms, 96 k-points): 18 to 20 s each on 16 vCPUs, summing to 58 s.", "Together these used 43 vCPU-minutes."]}}